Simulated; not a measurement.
{"formula": "Sr2LaAu6", "space_group": "P6/mmm", "property": "Bader charges", "method": {"name": "r²SCAN, with Bader's analysis of the density", "program": "our DFT code", "known_error": "In our tests on over 100 crystals, our DFT code's and VASP's mean charges of an element differed by 0.01 e in the median, and by about 0.3 e at most, in perchlorates, where our DFT code's match a calculation with all the electrons."}, "notes": ["A Bader charge is not an oxidation state: in a salt it's usually smaller, and in an alloy it also counts how the atoms share the space.", "Our own script averages the atoms' charges, and gives any maximum of the density on a bond between two like atoms of a non-metal or metalloid to those atoms.", "Electrons between the atoms, as in an electride, count as an atom's unless the density has a maximum there.", "The values leave out spin–orbit coupling."], "values": {"mean_charges_e": {"Sr": 1.46, "La": 1.7, "Au": -0.77}, "mean_basin_volumes_Å3": {"Sr": 18.5, "La": 22.2, "Au": 27.6}}, "structure": {"cell": {"a": 8.243, "c": 3.819}, "sites": [["Sr", "2c", "1/3", "2/3", 0], ["La", "1a", 0, 0, 0], ["Au", "6k", 0.3327, 0, 0.5]], "relaxed_in": "r²SCAN", "starting_structure": "a calculated one from the Alexandria database"}, "ground_state": {"method": "r²SCAN", "program": "our DFT code", "energy_above_hull_meV_per_atom": 14, "magnetic_order": "none"}, "run_times": {"this_property": ["Our DFT code, r²SCAN single point with Bader charges (9 atoms, 468 k-points): 25 s on 4 vCPUs (AMD EPYC)."]}}